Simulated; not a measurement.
{"formula": "LiPtCl4", "space_group": "C2/c", "property": "orbital make-up of the electronic states", "method": {"name": "r²SCAN+rVV10, with Löwdin's projections of the states", "program": "our DFT code", "known_error": "In our tests on 61 crystals, our DFT code and VASP agreed within 0.05 eV on a centre and 1 point on a share nine times in ten, but another choice of orbitals often changes a share by 10 to 60% of itself, and typically moves a centre by 0.1 eV, or by 0.3 for an early metal's d and 0.7 for a metal's p."}, "notes": ["Our DFT code projects the states on free atoms' orbitals, made orthogonal by Löwdin's method, and our own script averages over energy, so counts and shares are approximate.", "A shell's centre is the mean energy of the middle 80% of its filled states, over all its element's atoms, and its marks are the means around their 10% and 90% points. Its count includes its share of the bonds, so a formally empty shell has one too.", "Energies are from the valence-band top, and states are counted down to −12 eV, or −17 for Cl 3p. A shell may have gaps between its marks, so its centre is a mean and needn't be a level. Weight in a distant band can pull a mark far out, and the centre too.", "The shares of the highest filled and the lowest empty state are means over any states that are degenerate with them. Those within 0.3 eV can differ, since a flatter band nearby can outweigh that state.", "The rest of the states lies in shells that aren't named, such as most elements' outer s, or in no orbital, as between the atoms. Most metals' empty p shells aren't projected on, so their neighbours' counts and shares take in part of that weight.", "These states are calculated without spin–orbit coupling, which would split Pt 5d.", "The remaining notes are on the crystal's structure and ground state.", "Without a U, the gap in r²SCAN+rVV10 of a compound with moments on an open d shell can be several times too narrow.", "The magnetic orders were compared without spin–orbit coupling, which is strong on Pt, and can change which is lowest.", "r²SCAN+rVV10 can choose the wrong magnetic order, or give one to a crystal that really has none."], "structure": {"cell": {"a": 15.126, "b": 3.671, "c": 12.297, "beta": 131.73}, "sites": [["Li", "4e", 0, 0.4866, 0.25], ["Pt", "4a", 0, 0, 0], ["Cl", "8f", 0.1171, 0.0121, 0.9398], ["Cl", "8f", 0.1217, 0.4394, 0.179]], "relaxed_in": "r²SCAN+rVV10", "starting_structure": "a calculated one from the Alexandria database"}, "values": {"filled_shells": {"Pt 5d": {"electrons_per_atom": 8.3, "centre_eV": -3.2, "lower_mark_eV": -5.5, "upper_mark_eV": -0.8}, "Cl 3p": {"electrons_per_atom": 5.4, "centre_eV": -3.07, "lower_mark_eV": -5.4, "upper_mark_eV": -1.1}}, "shares_within_0.3_eV_of_the_valence_band_top_percent": {"Cl 3p": 55, "Pt 5d": 41, "the rest": 4}, "shares_within_0.3_eV_of_the_conduction_band_bottom_percent": {"Pt 5d": 53, "Cl 3p": 42, "the rest": 5}, "shares_of_the_highest_filled_state_percent": {"Cl 3p": 57, "Pt 5d": 40, "the rest": 4}, "shares_of_the_lowest_empty_state_percent": {"Pt 5d": 52, "Cl 3p": 43, "the rest": 5}}, "ground_state": {"method": "r²SCAN+rVV10", "program": "our DFT code", "energy_above_hull_meV_per_atom": 68, "magnetic_order": "antiferromagnetic"}, "run_times": {"this_property": ["Our DFT code, r²SCAN+rVV10 single point with density of states (48 atoms, 36 k-points, 192-point k-mesh for the density of states, spin-polarised): 15 min on 16 vCPUs (Intel Xeon)."]}}